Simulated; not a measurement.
{"formula": "Y5Si4", "space_group": "Pnma", "property": "magnetic ground state among collinear orders", "method": {"name": "r²SCAN", "program": "dft", "known_error": "On metals with no moment on V to Ni or in an f shell in our tests, it told rightly whether a magnet has a net moment or is an antiferromagnet in 4 of 7, gave moments to 7 of 18 that have no magnetic order, and made weak magnets' moments several times too large."}, "notes": ["The moments are spins alone, and a site's is that within a sphere whose radius is about 0.4 of its atom's shortest bond.", "A label such as Y1 counts that element's sites, in the structure's order.", "The polarisation is averaged over about 0.1 eV."], "caution": "Some of these results are doubtful; see the notes after them.", "structure": {"cell": {"a": 7.469, "b": 14.658, "c": 7.683}, "sites": [["Y", "4c", 0.1411, 0.25, 0.01], ["Y", "8d", 0.0333, 0.598, 0.6835], ["Y", "8d", 0.1862, 0.622, 0.1788], ["Si", "4c", 0.0173, 0.25, 0.6013], ["Si", "4c", 0.2562, 0.25, 0.375], ["Si", "8d", 0.1406, 0.0416, 0.9743]], "relaxed_in": "r²SCAN", "starting_structure": "a calculated one from the Materials Project"}, "values": {"magnetic_order": "ferromagnetic", "kind_of_order_is_decided_in_this_method": true, "net_moment_μB_per_formula_unit": 2.37, "magnetisation_T": 0.13, "site_moments_μB": {"Y1": 0.26, "Y2": 0.19, "Y3": 0.15}, "spin_polarisation_at_fermi_level_percent": 8, "list_of_orders": [{"order": "parallel spins", "energy_meV_per_magnetic_atom": 0}, {"order": "no moments", "energy_meV_per_magnetic_atom": 11.7}]}, "ground_state": {"method": "r²SCAN", "program": "dft", "energy_above_hull_meV_per_atom": 12}, "notes_on_the_results": {"notes": ["By their coarse meshes of k-points, the list's energies can be several meV off.", "DFT often gives a metal weak moments that the real one lacks, so this one's may not be real.", "This is the lowest state found from 11 collinear starts. The list's distances and energies, per Y, are from rougher runs with fewer k-points, on the structure relaxed from parallel spins. With the two compared states relaxed and with the full k-points, the best other state lies 8.9 meV per Y higher.", "It isn't a half-metal: the minority spin has a gap of 0.65 eV, but the Fermi level lies 0.21 eV above it."]}}